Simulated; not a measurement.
{"formula": "V5Ge3", "space_group": "I4/mcm", "property": "plasma frequency and Fermi velocity", "method": {"name": "r²SCAN", "program": "The DFT code and BoltzTraP2 26.3.1", "known_error": "In our tests on 28 metals, its plasma frequencies missed the measured ones by 13% in the median and were mostly too high, most of all in the magnets Fe and FeSn, at 1.7 and 2.6 times the measured."}, "notes": ["BoltzTraP2 interpolated the bands from 2639 irreducible k-points. The sums over the Fermi surface are at 300 K, without spin–orbit coupling. The plasma frequency is Drude's, unscreened. All electrons are taken to have one mean free path λ, which isn't calculated. Correlations that make electrons heavier are left out.", "These are the figures of the magnetic order that is given, and can change much with that order.", "The remaining notes are on the crystal's structure and ground state.", "r²SCAN can give a metal moments that are too large, or that the real one lacks, and can choose the wrong order."], "caution": "Some of these results are doubtful; see the notes after them.", "values": {"plasma_frequency_eV": 1.12, "rms_fermi_velocity_1e5_m_per_s": 1.71, "resistivity_times_mean_free_path_1e-16_ohm_m2": 73.4, "lowest_plasma_frequency_eV": 0.93, "highest_plasma_frequency_eV": 1.2, "resistivity_times_mean_free_path_along_best_axis_1e-16_ohm_m2": 64.4, "resistivity_times_mean_free_path_along_worst_axis_1e-16_ohm_m2": 101}, "structure": {"cell": {"a": 9.584, "c": 4.823}, "sites": [["V", "4b", 0, 0.5, 0.25], ["V", "16k", 0.0762, 0.228, 0], ["Ge", "4a", 0, 0, 0.25], ["Ge", "8h", 0.165, 0.665, 0]], "relaxed_in": "r²SCAN", "starting_structure": "a calculated one from the Materials Project"}, "ground_state": {"method": "r²SCAN", "program": "dft", "energy_above_hull_meV_per_atom": 0, "magnetic_order": "antiferromagnetic"}, "notes_on_the_results": {"notes": ["The plasma frequency is 1.20 eV in the ab plane and 0.93 along c, with a root mean square of 1.12.", "The resistivity times λ is 64.4 × 10⁻¹⁶ Ω m² in the ab plane and 101 along c, with a harmonic mean of 73.4.", "These figures aren't quite converged: between the two densest k-meshes that were used, the lowest, the middle and the highest plasma frequency differ by 0.01, 0.05 and 0.05 eV, and their root mean square by 3%.", "The remaining notes are on the crystal's structure and ground state.", "Learned potentials relaxed some other structures of this formula and put them higher, and DFT didn't calculate them, so one may still be lower."]}, "run_times": {"this_property": ["r²SCAN single point with band energies, 14 runs (16 atoms, 384 k-points, spin-polarised): from 52 s (bands at 320 k-points) to 3.7 min (bands at 528 k-points) on 16 vCPUs, summing to 34 min.", "BoltzTraP2, band interpolation and Boltzmann transport, 5 runs (16 atoms, 16 bands): from 5 s (50 irreducible k-points) to 40 s (2,639 irreducible k-points) on 4 vCPUs (Intel Xeon), summing to 70 s.", "Together these used 9.1 vCPU-hours."]}}